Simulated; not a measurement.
{"formula": "Ti3SnN2", "space_group": "P6_3/mmc", "property": "Mössbauer parameters", "of": {"nucleus": "119Sn"}, "method": {"name": "r²SCAN", "program": "dft", "known_error": "In our tests its isomer shifts missed 27 measured ones by 0.12 mm/s on average, and its splittings were typically a quarter off, and too large for tin(II)."}, "notes": ["The parameters are for atoms at rest. Velocities are for the γ ray of 23.87 keV. The splitting has the sign of eQVzz, for the excited level's tabulated quadrupole moment Q of −132 mb (Stone, IAEA, INDC(NDS)-0833, 2021).", "The isomer shift is against CaSnO₃ or SnO₂, from the density at the nucleus by a straight line that is fitted to the measured shifts of 27 sites. How well it ranks similar crystals hasn't been tested.", "Spin–orbit coupling is left out, which can move the gradients at and beside Sn. In our tests it moved some heavy elements' by next to nothing, and Bi's in Bi₂Se₃ by over half."], "values": {"sites": {"Sn": {"isomer_shift_mm_per_s": 1.96, "quadrupole_splitting_mm_per_s": 2.23, "Vzz_1e21_V_per_m2": -26.9, "asymmetry": 0, "Vzz_axis": "along c"}}}, "structure": {"cell": {"a": 3.064, "c": 18.628}, "sites": [["Ti", "2a", 0, 0, 0], ["Ti", "4f", "1/3", "2/3", 0.1253], ["Sn", "2b", 0, 0, 0.25], ["N", "4f", "1/3", "2/3", 0.5658]], "relaxed_in": "r²SCAN", "starting_structure": "a calculated one, made by putting other elements into a structure from the Materials Project or the Crystallography Open Database and relaxing it with the learned potential PET-OMat"}, "ground_state": {"method": "r²SCAN", "program": "dft", "energy_above_hull_meV_per_atom": 33, "magnetic_order": "none"}, "notes_on_the_results": {"notes": ["By Löwdin's projections, Sn's valence shell holds 1.40 s and 2.94 p electrons, of which the p orbital along the axis of Vzz holds 1.26 electrons, and the two across it 0.84 each on average. These counts move charge from anions to cations, so they compare only between sites with like neighbours, and to about 0.03 electron. In our tests such counts followed large changes of a gradient, but not always those of about 10%. In a few test crystals an s electron was worth about +3.6 mm/s of shift, and a p electron −0.4."]}, "run_times": {"this_property": ["r²SCAN single point with electric field gradients (12 atoms, 1,764 k-points): 8 s on 16 vCPUs (AMD EPYC).", "r²SCAN single point with electric field gradients (12 atoms, 768 k-points): 14 s on 4 vCPUs (AMD EPYC).", "r²SCAN single point (12 atoms, 768 k-points): 18 s on 4 vCPUs (AMD EPYC).", "Together these used 4.3 vCPU-minutes."]}}